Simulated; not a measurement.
{"formula": "Pd2Ag3", "space_group": "P2_1/m", "property": "relaxed structure and formation energy", "method": {"name": "r²SCAN", "program": "dft", "known_error": "On alloys and other crystals with few anions or none in our tests, it missed measured formation enthalpies by 0.05 eV per atom and volumes by 1.5% on average. Its competing phases and elements may have used any of our builds. Put on one zero, their energies agreed within 0.13 meV per atom in nine of ten, but about one magnetic run in fifty ended in another state."}, "notes": ["A learned potential took the relaxation's first steps, and DFT finished it. No distortion of lower symmetry was looked for, except any that an order of spins or orbitals brings, so the crystal may be unstable against one.", "The hull is built from a list of measured and predicted phases of these elements, in the same method. Most of those were relaxed by a learned potential and then loosely by DFT, which in a few left the potential's cell as it was.", "In our tests the cohesive energies of 22 transition metals missed by 0.4 eV per atom on average, and a compound carries its elements' errors in proportion.", "The states at the Fermi level are averaged over about 0.1 eV.", "A label such as Pd1 counts that element's sites, in the structure's order.", "The formation energy is relative to fcc Pd (ferromagnetic in r²SCAN, unlike the real metal; the moments lower that metal by about 10 meV per Pd atom) and fcc Ag."], "caution": "Some of these results are doubtful; see the notes after them.", "values": {"formation_energy_eV_per_atom": -0.004, "energy_above_hull_meV_per_atom": 72, "cohesive_energy_eV_per_atom": 3.37, "band_gap_eV": 0.0, "states_at_fermi_level_per_eV_per_atom": 0.4, "unenhanced_sommerfeld_coefficient_mJ_per_K2_per_mol_of_atoms": 0.93, "density_g_per_cm3": 10.76, "volume_Å3_per_atom": 16.55, "magnetic_order": "none", "dimensions_of_bonding": 3, "is_polar": false, "nearest_neighbours_Å": {"Pd–Ag": 2.69, "Pd–Pd": 2.7, "Ag–Ag": 2.75}, "neighbours": {"Pd1": "6 Ag at 2.69 to 2.91 Å and 5 Pd (1 at 2.70, 2 at 2.79 and 2 at 2.81 Å)", "Pd2": "5 Pd (1 at 2.70, 2 at 2.79 and 2 at 2.85 Å) and 6 Ag at 2.75 to 2.91 Å", "Ag1": "8 Ag at 2.79 to 3.07 Å and 5 Pd (2 at 2.85 and 3 at 2.91 Å)", "Ag2": "7 Ag at 2.75 to 2.96 Å and 4 Pd (1 at 2.75, 2 at 2.77 and 1 at 2.79 Å)", "Ag3": "3 Pd (1 at 2.69 and 2 at 2.82 Å) and 9 Ag at 2.75 to 3.07 Å [anticuboctahedron]"}, "lowest_mixture_of_other_formulas": [{"formula": "Pd4Ag5", "space_group": "C2/m", "share_of_atoms": 0.771, "formation_energy_eV_per_atom": -0.076, "structure_is_from": "Alexandria"}, {"formula": "PdAg3", "space_group": "P4/mmm", "share_of_atoms": 0.229, "formation_energy_eV_per_atom": -0.075, "structure_is_by_analogy": true}], "energy_above_that_mixture_meV_per_atom": 72}, "structure": {"cell": {"a": 7.009, "b": 2.789, "c": 9.107, "beta": 111.56}, "sites": [["Pd", "2e", 0.1043, 0.25, 0.1406], ["Pd", "2e", 0.31, 0.25, 0.4565], ["Ag", "2e", 0.0709, 0.25, 0.6583], ["Ag", "2e", 0.532, 0.25, 0.2622], ["Ag", "2e", 0.6909, 0.25, 0.0277]], "relaxed_in": "r²SCAN", "before_relaxation": {"source": "a calculated one from the Alexandria database", "space_group": "P2_1/m", "cell": {"a": 7.112, "b": 2.818, "c": 9.212, "beta": 111.91}, "sites": [["Pd", "2e", 0.1044, 0.25, 0.14], ["Pd", "2e", 0.3099, 0.25, 0.4556], ["Ag", "2e", 0.0708, 0.25, 0.6585], ["Ag", "2e", 0.5322, 0.25, 0.2627], ["Ag", "2e", 0.6911, 0.25, 0.028]]}}, "notes_on_the_results": {"notes": ["Another structure of this formula, one built by analogy with a form of Pd₂Cu₃, in space group P4/mmm, lies 33 meV per atom below the crystal. That structure has a formation energy of −0.037 eV per atom and 16.3 Å³ per atom, and is listed with 10 atoms in its primitive cell. On its own mesh of k-points, that structure's gap is zero in r²SCAN.", "No lower state came from starting with parallel spins."]}, "run_times": {"relaxation_and_ground_state": ["The learned potential PET-MAD, first guess at the structure, which DFT may not use (10 atoms): 19 s on 4 vCPUs (AMD EPYC).", "r²SCAN single point, 2 runs (10 atoms): 22 s (200 k-points, light settings) and 29 s (60 k-points, spin-polarised) on 4 vCPUs (Intel Xeon).", "r²SCAN single point, 3 runs (10 atoms): from 14 s (200 k-points, spin-polarised, light settings) to 32 s (540 k-points) on 16 vCPUs (Intel Xeon), summing to 61 s.", "r²SCAN relaxation (10 atoms, 216 k-points, 6 steps): 13 s on 16 vCPUs (Intel Xeon).", "r²SCAN single point with band energies (10 atoms, 280 k-points, bands at 360 k-points): 22 s on 16 vCPUs (Intel Xeon).", "Together these used 30 vCPU-minutes."]}}